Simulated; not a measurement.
{"formula": "V(BF4)2", "space_group": "C2/c", "property": "band gap", "method": {"name": "HSE06, without phonons or spin–orbit coupling", "program": "dft", "known_error": "In our tests on 44 magnetic insulators of 3d metals, HSE06 missed the measured gap, mostly an edge of absorption, by 0.7 eV on average, and was usually too wide."}, "notes": ["HSE06's band edges were sought on its k-mesh, at points where the ground state's bands lie at or near their edges, and where its own levels pointed to a narrower gap. So a place that symmetry doesn't fix is usually taken from those bands, and is only rough.", "Excitations within a partly filled d shell can absorb light far below this gap.", "Coordinates of k are in the reciprocal axes of the conventional cell.", "The remaining notes are on the crystal's structure and ground state.", "r²SCAN+U can choose the wrong magnetic order, or give one to a crystal that really has none."], "caution": "The crystal's structure or ground state is in some doubt; see the notes after the results.", "values": {"band_gap_eV": 5.28, "gap_type": "direct", "valence_top_at": "near k = (0.01, 0.04, 0.23)", "conduction_bottom_at": "near k = (0.01, 0.04, 0.23)", "least_direct_gap_eV": 5.28, "sizes_of_the_largest_moments_within_atomic_spheres_μB": {"V": 2.32}}, "structure": {"cell": {"a": 9.981, "b": 7.797, "c": 9.245, "beta": 121.08}, "sites": [["V", "4e", 0, 0.1617, 0.25], ["B", "8f", 0.219, 0.0577, 0.6508], ["F", "8f", 0.1244, 0.1731, 0.5149], ["F", "8f", 0.1408, 0.0315, 0.7408], ["F", "8f", 0.1394, 0.3555, 0.2393], ["F", "8f", 0.2427, 0.0904, 0.0931]], "relaxed_in": "r²SCAN+U (U = 1 eV on V)", "starting_structure": "a guess, made by putting other elements into another crystal's structure, and relaxing or resizing it with learned potentials"}, "ground_state": {"method": "r²SCAN+U", "program": "dft", "energy_above_hull_meV_per_atom": 0, "band_gap_eV": 3.96, "magnetic_order": "ferromagnetic", "kind_of_order_is_decided_in_this_method": false}, "notes_on_the_results": {"notes": ["Both edges belong to the majority spin.", "The valence bands are as high at Γ, to within 0.01 eV.", "The remaining notes are on the crystal's structure and ground state.", "The crystal's relaxation moved far from the starting structure.", "The magnetic order is undecided, since the lowest states are too close to rank with confidence.", "The gap depends on the order: in r²SCAN+U and on the same k-points, another state, with opposed spins and no net moment, has a gap that is 0.06 eV wider."]}, "run_times": {"this_property": ["HSE06 single point with band energies (22 atoms, 18 k-points, bands at 8 k-points, spin-polarised): 50 s on 16 vCPUs (Intel Xeon)."]}}